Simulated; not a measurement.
{"formula": "La2Pd3Au", "space_group": "Fmmm", "property": "Mössbauer parameters", "of": {"nucleus": "197Au"}, "method": {"name": "r²SCAN", "program": "dft", "known_error": "Those of linear gold(I) were 11 to 38% too small, and those of square-planar gold(III) up to 1.9 mm/s off, most of all where the measured one is near zero."}, "notes": ["Spin–orbit coupling is left out, which can move the gradients at and beside Au. In our tests it moved some heavy elements' by next to nothing, and Bi's in Bi₂Se₃ by over half.", "The line was fitted to shifts from −1.47 to +2.45 mm/s, so one outside that range may be further off."], "values": {"sites": {"Au": {"isomer_shift_mm_per_s": null, "quadrupole_splitting_mm_per_s": 3.27, "Vzz_1e21_V_per_m2": 30.1, "asymmetry": 0.4, "Vzz_axis": "along a"}}}, "structure": {"cell": {"a": 7.588, "b": 9.654, "c": 15.129}, "sites": [["La", "8f", 0.25, 0.25, 0.25], ["La", "8g", 0.248, 0, 0], ["Pd", "8i", 0, 0, 0.1535], ["Pd", "16m", 0, 0.2466, 0.4122], ["Au", "8i", 0, 0, 0.3303]], "relaxed_in": "r²SCAN", "starting_structure": "a calculated one from the Alexandria database"}, "ground_state": {"method": "r²SCAN", "program": "dft", "energy_above_hull_meV_per_atom": 63, "magnetic_order": "none"}, "notes_on_the_results": {"notes": ["The parameters are for atoms at rest. Velocities are for the γ ray of 77.3 keV. The splitting has the sign of eQVzz, for the ground level's tabulated quadrupole moment Q of +547 mb (Stone, IAEA, INDC(NDS)-0833, 2021).", "At Au the isomer shift comes out as +6.17 mm/s.", "By Löwdin's projections in the DFT code, Au's d orbitals hold 9.65 electrons, and dxy + dx²−y² − (dxz + dyz)/2 − dz² is −0.02, with z along the axis of Vzz. These counts move charge from anions to cations, so they compare only between sites with like neighbours, and to about 0.03 electron. A positive imbalance makes Vzz more positive, but uneven p orbitals, which aren't counted, often outweigh it.", "The isomer shift is against a source in Pt, from the density at the nucleus by a straight line that is fitted to the measured shifts of 12 sites. It misses those by nearly a fifth of their range, so the shift isn't given as a value.", "The remaining notes are on the crystal's structure and ground state.", "Another structure of this formula, one from Alexandria in space group Pnma, lies 13 meV per atom below the crystal."]}, "run_times": {"this_property": ["r²SCAN single point with electric field gradients (12 atoms, 720 k-points): 3.2 min on 4 vCPUs (Intel Xeon).", "r²SCAN single point with electric field gradients on a coarser k-mesh as a check (12 atoms, 320 k-points): 70 s on 4 vCPUs (Intel Xeon).", "r²SCAN single point (12 atoms, 320 k-points): 10 s on 16 vCPUs (AMD EPYC).", "Together these used 20 vCPU-minutes."]}}